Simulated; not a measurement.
{"formula": "Sr3Al2N4", "space_group": "Pnna", "property": "thermal expansion", "method": {"name": "the quasi-harmonic approximation to first order (Grüneisen's relation), by finite displacements in r²SCAN", "program": "The DFT code for the forces and stresses, with our own scripts for the phonons and their sums", "known_error": "In our test of r²SCAN on 31 insulators without moments, mostly simple and all bonded in three dimensions, the mean coefficient near 300 K was typically 9% from the measured one, and nine in ten were within 20%, while the seven whose axes were compared, all uniaxial, were typically 1 × 10⁻⁶/K off along an axis and 4 at worst, which a crystal that expands more may exceed."}, "notes": ["The phonons are frozen waves at 2 special wavevectors, in supercells of up to 72 atoms, with the crystal pulled and pushed by up to 0.8%.", "The modes and the stiffness are kept as at 0 K, so above 300 K a real crystal's coefficient usually rises further than these do.", "The full quasi-harmonic approximation, which lets the crystal soften as it swells and here, as a simplification, takes each frequency as a straight line in the strain, tends to overshoot in insulators.", "The listed modes are at the volume of 0 K, and their Grüneisen parameters are for pressure from all sides. A single mode's is less sure than a group's, above all at a low frequency.", "Left out are defects, melting and other changes of phase, and any anharmonicity beyond the modes' shift with strain.", "A mean coefficient is over the directions, and at one temperature unless a range is named. The bulk moduli are Reuss's bound. Those at 0 and 300 K are the static lattice's at those temperatures' volumes, so they have only the softening that comes from swelling. The modes are grouped by frequency, and their Grüneisen parameters are weighted by heat capacity. Those, the thermal pressures and any compliances are at the volume of 0 K with zero-point motion, and the mean coefficient is the thermal pressure over three times the modulus there.", "Wavevectors q are in the reciprocal axes of the conventional cell.", "The remaining notes are on the crystal's structure and ground state.", "The gap in r²SCAN is typically 20 to 30% too narrow, by our tests."], "caution": "Some of these results are doubtful; see the notes after them.", "structure": {"cell": {"a": 5.908, "b": 9.981, "c": 9.565}, "sites": [["Sr", "4c", 0.25, 0, 0.0949], ["Sr", "8e", 0.1167, 0.1551, 0.4151], ["Al", "4c", 0.25, 0, 0.77], ["Al", "4d", 0.6697, 0.25, 0.25], ["N", "8e", 0.0205, 0.0973, 0.6703], ["N", "8e", 0.132, 0.646, 0.6283]], "relaxed_in": "r²SCAN", "starting_structure": "a calculated one from the Materials Project"}, "values": {"mean_linear_expansion_at_300_K_1e-6_per_K": 9.1, "expansion_by_axis_at_300_K_1e-6_per_K": {"a": 6.9, "b": 6.6, "c": 13.9}, "thermal_pressure_by_axis_at_300_K_MPa_per_K": {"a": 2.5, "b": 2.0, "c": 2.8}, "compliances_at_0_K_per_TPa": {"S11": 6.9, "S22": 5.21, "S33": 7.67, "S12": -1.41, "S13": -2.77, "S23": -0.19}, "mean_linear_expansion_by_temperature_1e-6_per_K": {"100 K": 4.9, "200 K": 7.7, "300 K": 9.1, "400 K": 9.9, "500 K": 10.3, "700 K": 10.7, "1000 K": 10.9, "1300 K": null}, "mean_linear_expansion_from_300_to_1000_K_1e-6_per_K": 10.4, "fully_quasi_harmonic_expansion_at_300_K_1e-6_per_K": 9.5, "mean_gruneisen_parameter_at_300_K": 1.21, "mean_frequency_by_third_of_the_modes_cm-1": {"lowest": 118, "middle": 304, "highest": 597}, "gruneisen_parameter_by_third_of_the_modes": {"lowest": 1.4, "middle": 1.1, "highest": 0.9}, "part_of_mean_expansion_by_third_of_the_modes_1e-6_per_K": {"lowest": 4.5, "middle": 3.1, "highest": 1.6}, "thermal_pressure_at_300_K_MPa_per_K": 2.5, "zero_point_swelling_percent_of_volume": 0.71, "volume_at_300_K_Å3_per_atom": 15.86, "density_at_300_K_g_per_cm3": 4.34, "static_bulk_modulus_GPa": 93, "bulk_modulus_at_0_K_GPa": 90, "bulk_modulus_at_300_K_GPa": 89, "heat_capacity_at_constant_pressure_at_300_K_J_per_K_mol_atoms": 19.6, "specific_heat_at_300_K_J_per_g_K": 0.473, "calculated_wavevectors": [{"at": "q = (0, 1/2, 1/2)", "percent_of_zone": 50.0, "modes_as_cm-1_and_gruneisen_parameter": [[60, 2.8], [60, 2.8], [67, 1.1], [67, 1.1], [75, 1.9], [75, 1.9], [78, 2.4], [78, 2.4], [84, 1.6], [84, 1.6], [89, 0.7], [89, 0.7], [103, 1.1], [103, 1.1], [107, 1.2], [107, 1.2], [112, 1.4], [112, 1.4], [120, 1.3], [120, 1.3], [126, 1.0], [126, 1.0], [132, 1.2], [132, 1.2], [136, 1.9], [136, 1.9], [140, 1.6], [140, 1.6], [151, 1.1], [151, 1.1], [155, 0.9], [155, 0.9], [177, 0.97], [177, 0.97], [179, 1.36], [179, 1.36], [191, 1.66], [191, 1.66], [198, 1.46], [198, 1.46], [204, 1.6], [204, 1.6], [221, 2.1], [221, 2.1], [236, 1.64], [236, 1.64], [258, 1.46], [258, 1.46], [259, 1.53], [259, 1.53], [281, 1.3], [281, 1.3], [314, 0.82], [314, 0.82], [314, 0.68], [314, 0.68], [320, 0.73], [320, 0.73], [328, 0.64], [328, 0.64], [354, 0.84], [354, 0.84], [358, 1.1], [358, 1.1], [414, 0.71], [414, 0.71], [418, 0.66], [418, 0.66], [420, 0.9], [420, 0.9], [422, 0.75], [422, 0.75], [477, 0.87], [477, 0.87], [478, 0.87], [478, 0.87], [509, 1.03], [509, 1.03], [514, 1.02], [514, 1.02], [522, 1.07], [522, 1.07], [534, 0.98], [534, 0.98], [560, 1.11], [560, 1.11], [590, 1.02], [590, 1.02], [595, 0.9], [595, 0.9], [618, 0.89], [618, 0.89], [628, 0.84], [628, 0.84], [629, 0.93], [629, 0.93], [648, 0.89], [648, 0.89], [663, 0.99], [663, 0.99], [681, 0.82], [681, 0.82], [687, 0.81], [687, 0.81], [689, 0.89], [689, 0.89], [729, 0.81], [729, 0.81]]}, {"at": "q = (1/2, 1/2, 1/2)", "percent_of_zone": 50.0, "modes_as_cm-1_and_gruneisen_parameter": [[70, 0.9], [70, 0.9], [74, 1.8], [74, 1.8], [80, 2.0], [80, 2.0], [82, 2.0], [82, 2.0], [96, 1.4], [96, 1.4], [97, 2.0], [97, 2.0], [104, 1.6], [104, 1.6], [106, 2.3], [106, 2.3], [114, 0.6], [114, 0.6], [115, 0.9], [115, 0.9], [130, 0.4], [130, 0.4], [136, 1.5], [136, 1.5], [142, 0.9], [142, 0.9], [149, 1.8], [149, 1.8], [155, 1.2], [155, 1.2], [163, 1.4], [163, 1.4], [178, 1.67], [178, 1.67], [179, 1.19], [179, 1.19], [189, 1.23], [189, 1.23], [190, 0.88], [190, 0.88], [206, 1.56], [206, 1.56], [213, 1.58], [213, 1.58], [237, 1.67], [237, 1.67], [247, 1.69], [247, 1.69], [262, 1.27], [262, 1.27], [268, 1.2], [268, 1.2], [302, 0.8], [302, 0.8], [317, 0.67], [317, 0.67], [322, 0.76], [322, 0.76], [324, 0.85], [324, 0.85], [331, 1.04], [331, 1.04], [338, 1.26], [338, 1.26], [416, 0.86], [416, 0.86], [417, 0.81], [417, 0.81], [426, 0.72], [426, 0.72], [427, 0.79], [427, 0.79], [476, 0.81], [476, 0.81], [479, 0.84], [479, 0.84], [510, 1.04], [510, 1.04], [518, 1.04], [518, 1.04], [535, 1.03], [535, 1.03], [536, 1.07], [536, 1.07], [561, 1.1], [561, 1.1], [571, 1.02], [571, 1.02], [590, 0.92], [590, 0.92], [613, 0.91], [613, 0.91], [622, 0.81], [622, 0.81], [628, 0.82], [628, 0.82], [665, 0.94], [665, 0.94], [674, 1.01], [674, 1.01], [678, 0.8], [678, 0.8], [682, 0.8], [682, 0.8], [688, 0.82], [688, 0.82], [704, 0.88], [704, 0.88]]}]}, "measured": ["Measured on Sr3Al2N4 (orthorhombic): density 4.38 g/cm³ (single crystal, calculated from lattice parameters)."], "ground_state": {"method": "r²SCAN", "program": "dft", "energy_above_hull_meV_per_atom": 0, "magnetic_order": "none"}, "notes_on_the_results": {"notes": ["As a check, a set that samples the zone more coarsely (one special wavevector, in a supercell of 72 atoms) gives a mean coefficient of 9.1 × 10⁻⁶/K and a mean Grüneisen parameter of 1.20, both at 300 K. Along an axis the two sets' coefficients differ by up to 0.7 × 10⁻⁶/K. Both sets were chosen by the learned potentials PET-OMAD and PET-MAD, which give 8.3 and 9.4 × 10⁻⁶/K for the mean coefficient at 300 K, on structures that the potentials relaxed and DFT didn't.", "By 1300 K its length along an axis has changed by over 1.7%, beyond which this first-order theory isn't trusted. At face value, and if the crystal stays solid, its mean coefficient is 11.0 × 10⁻⁶/K at 1300 K, which isn't counted as a result.", "In the coarser set of wavevectors, the Grüneisen parameters of the groups of modes differ by up to 0.04, and their mean frequencies by up to 3%.", "No mode at these wavevectors has a negative Grüneisen parameter.", "In DFT the crystal has no imaginary mode at the wavevectors that were calculated for these numbers, near the volume that zero-point motion gives it. It is stable throughout the zone in the learned potentials PET-OMAD, PET-MAD and PET-OMat, on structures that the potentials relaxed and DFT didn't.", "A separate calculation of its harmonic spectrum, by frozen waves, found no imaginary mode at its own wavevectors.", "The remaining notes are on the crystal's structure and ground state.", "Learned potentials relaxed some other structures of this formula and put them higher, and DFT didn't calculate them, so one may still be lower."]}, "run_times": {"this_property": ["The learned potential PET-OMAD, relaxation, and quasi-harmonic phonons in supercells (36-atom unit cell): 3.2 min on 16 vCPUs (AMD EPYC).", "The learned potential PET-MAD, relaxation, and quasi-harmonic phonons in supercells (36-atom unit cell): 4.5 min on 16 vCPUs (AMD EPYC).", "The learned potential PET-OMat, relaxation, and quasi-harmonic phonons in supercells (36-atom unit cell): 3.9 min on 16 vCPUs (AMD EPYC).", "r²SCAN single point, 292 runs: from 6 s (36 atoms, 54 k-points) to 2.6 min (72 atoms, 3×3×3 k-mesh) on 16 vCPUs, summing to 3.7 h.", "Together these used 63 vCPU-hours."]}}